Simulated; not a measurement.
{"formula": "VMo2S4", "space_group": "C2/c", "property": "magnetic ground state among collinear orders", "method": {"name": "r²SCAN", "program": "dft", "known_error": "On insulators without a U in our tests, it told rightly whether a magnet has a net moment or is an antiferromagnet in 124 of 135, missed measured ordered moments by 0.4 μB on average, and gave an order to 9 of 22 that really have none. Its competing phases and elements may have used any of our builds. Put on one zero, their energies agreed within 0.13 meV per atom in nine of ten, but about one magnetic run in fifty ended in another state."}, "notes": ["The moments are spins alone, and a site's is that within a sphere whose radius is about 0.4 of its atom's shortest bond.", "A label such as Mo1 counts that element's sites, in the structure's order."], "caution": "Some of these results are doubtful; see the notes after them.", "values": {"magnetic_order": "antiferromagnetic", "kind_of_order_is_decided_in_this_method": true, "net_moment_μB_per_formula_unit": 0.0, "site_moments_μB": {"V": [2.14, -2.14], "Mo1": [0.18, -0.18], "Mo2": [0.08, -0.08]}, "list_of_orders": [{"order": "the ground state's order (spins opposed in all of the V–V pairs at 3.28 Å, none at 5.81 Å, none at 6.72 Å and all at 6.74 Å)", "energy_meV_per_magnetic_atom": -147}, {"order": "spins opposed in all of the V–V pairs at 3.28 Å, none at 5.81 Å, all at 6.72 Å and none at 6.74 Å", "energy_meV_per_magnetic_atom": -144}, {"order": "spins opposed in all of the V–V pairs at 3.28 Å, all at 5.81 Å, all at 6.72 Å and none at 6.74 Å", "energy_meV_per_magnetic_atom": -135}, {"order": "spins opposed in all of the V–V pairs at 3.28 Å, all at 5.81 Å, none at 6.72 Å and all at 6.74 Å", "energy_meV_per_magnetic_atom": -135}, {"order": "parallel spins", "energy_meV_per_magnetic_atom": 0}]}, "structure": {"cell": {"a": 11.954, "b": 6.509, "c": 13.091, "beta": 114.19}, "sites": [["V", "8f", 0.243, 0.1246, 0.2489], ["Mo", "8f", 0.0899, 0.1494, 0.9933], ["Mo", "8f", 0.0972, 0.4001, 0.4945], ["S", "8f", 0.0155, 0.1283, 0.1338], ["S", "8f", 0.0349, 0.3795, 0.6458], ["S", "8f", 0.2349, 0.1326, 0.8872], ["S", "8f", 0.2461, 0.3793, 0.3937]], "relaxed_in": "r²SCAN", "starting_structure": "a calculated one from the Open Quantum Materials Database"}, "ground_state": {"method": "r²SCAN", "program": "dft", "energy_above_hull_meV_per_atom": 8}, "notes_on_the_results": {"notes": ["By their coarse meshes of k-points, the list's energies can be several meV off.", "Spins are opposed in all of the V–V pairs at 3.26 Å. The spins form (010) layers 1.6 Å apart, two up and two down.", "This is the lowest state found from 12 collinear starts. The list's distances and energies, per V, are from rougher runs with fewer k-points, on the structure relaxed from parallel spins. With the two compared states relaxed and with the full k-points, this state lies 152 meV per V below parallel spins. The list leaves out further states, from −83 up. In the list, the state at 0 is a metal.", "Without a U, the gap in r²SCAN of a compound with moments on an open d shell can be several times too narrow."]}}